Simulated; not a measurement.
{"formula": "Al5S8", "space_group": "F-43m", "property": "electric field gradients and quadrupole couplings", "method": {"name": "r²SCAN", "program": "dft", "known_error": "In our tests on 74 crystals, none a known magnet or with a U, 83 quadrupole couplings lay typically 10% from the measured ones, but small ones can be far off, and in four salts with nearly degenerate d orbitals Fe's Mössbauer splittings were mostly 1.6 to 3 times too large."}, "notes": ["The gradients are for atoms at rest. Vzz is the tensor's principal value of largest size. A coupling is the size of eQVzz/h, for the isotope's tabulated quadrupole moment Q (Stone, IAEA, INDC(NDS)-0833, 2021). A site's number counts its element's sites in the structure's order.", "The gradients are those of the magnetic state, whose order, uneven filling of the orbitals or slight distortion can give a site a gradient or an asymmetry that the structure's symmetry forbids. Where it makes a site's atoms differ, the largest is given. An NQR line leaves out the hyperfine field of that order, which would split it."], "caution": "Some of these results are doubtful; see the notes after them.", "values": {"sites": {"Al1": {"Vzz_1e21_V_per_m2": 0.0}, "Al2": {"Vzz_1e21_V_per_m2": 0.25, "asymmetry": 0.0, "Vzz_axis": "along ⟨111⟩", "isotope": "27Al", "quadrupole_coupling_size_MHz": 0.887, "highest_NQR_line_MHz": 0.266}, "S1": {"Vzz_1e21_V_per_m2": 5.2, "asymmetry": 0.0, "isotope": "33S", "quadrupole_coupling_size_MHz": 8.72, "highest_NQR_line_MHz": 4.36}, "S2": {"Vzz_1e21_V_per_m2": 0.68, "asymmetry": 0.0, "isotope": "33S", "quadrupole_coupling_size_MHz": 1.13, "highest_NQR_line_MHz": 0.567}}}, "structure": {"cell": {"a": 9.891}, "sites": [["Al", "4a", 0, 0, 0], ["Al", "16e", 0.3827, 0.3827, 0.3827], ["S", "16e", 0.1334, 0.1334, 0.1334], ["S", "16e", 0.6205, 0.6205, 0.6205]], "relaxed_in": "r²SCAN", "starting_structure": "a calculated one from the Alexandria database"}, "ground_state": {"method": "r²SCAN", "program": "dft", "energy_above_hull_meV_per_atom": 75, "magnetic_order": "ferromagnetic"}, "notes_on_the_results": {"notes": ["By Löwdin's projections, Al2's p orbital along the axis of Vzz holds 0.56 electrons, and the two across it 0.57 each on average. These counts move charge from anions to cations, so they compare only between sites with like neighbours, and to about 0.03 electron. In our tests an imbalance of under 0.2 electron followed the gradient poorly.", "At S1 and S2, a coarser mesh of k-points may change the gradient by up to a quarter, or by 0.04 × 10²¹ V/m² where it is small.", "The remaining notes are on the crystal's structure and ground state.", "DFT often gives a metal weak moments that the real one lacks, so this one's may not be real."]}, "run_times": {"this_property": ["r²SCAN single point with electric field gradients (13 atoms, 9×9×9 k-mesh, spin-polarised): 13 s on 16 vCPUs (AMD EPYC).", "r²SCAN single point with electric field gradients (13 atoms, 7×7×7 k-mesh, spin-polarised): 31 s on 4 vCPUs (AMD EPYC).", "r²SCAN single point (13 atoms, 7×7×7 k-mesh, spin-polarised): 36 s on 4 vCPUs (AMD EPYC).", "Together these used 7.9 vCPU-minutes."]}}